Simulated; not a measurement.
{"formula": "NbMnNi2", "space_group": "P4/mmm", "property": "optical response and colour of a metal", "method": {"name": "r²SCAN", "program": "dft", "known_error": "In our tests on 21 metals, its reflectance near 633 nm missed the measured one by 4 percentage points in the median, but by 19 to 28 in copper, TiN and AuAl₂, and in an earlier test by 38 in VN."}, "notes": ["The spectrum is that of independent particles, without local fields or spin–orbit coupling. The free electrons' damping isn't calculated, but taken as 0.1 eV. The transitions between bands are smeared by 0.1 eV, and their lifetimes, which would smooth peaks and dips, are left out.", "A reflectance is a flat surface's at normal incidence, and the colour is that of its mirror reflection in daylight. They and ε are means over polarisations. The film is free-standing and has that mean ε, and the sunlight is AM1.5G. The sphere is far smaller than the wavelength, and a value for a range is a mean over photon energy.", "These are the figures of the magnetic order that is given, and can change much with that order. The plasma energy and colour can be far off if the moments are false.", "The lowest plasmon is taken as the first energy at which ε₁ rises through zero with an ε₂ under 2, or under 5 if that zero is sharp. The strongest peak of energy loss can lie far higher. Over 8 eV ε₁ often grazes zero, so the plasmon can be many eV wide, and another zero could have counted. Its energy hasn't been tested against measurement.", "The remaining notes are on the crystal's structure and ground state.", "r²SCAN can give a metal moments that are too large, or that the real one lacks, and can choose the wrong order."], "structure": {"cell": {"a": 3.669, "c": 3.756}, "sites": [["Nb", "1a", 0, 0, 0], ["Mn", "1c", 0.5, 0.5, 0], ["Ni", "2e", 0, 0.5, 0.5]], "relaxed_in": "r²SCAN", "starting_structure": "a calculated one from the Alexandria database"}, "values": {"unscreened_plasma_energy_of_free_electrons_eV": 4.13, "least_unscreened_plasma_energy_over_polarisations_eV": 3.89, "polarisation_of_plasmon_and_onset": "along c", "lowest_plasmon_eV": 8.87, "interband_onset_eV": null, "reflectance_percent": {"450 nm": 59, "550 nm": 61, "633 nm": 60, "650 nm": 59}, "permittivity_at_633_nm": {"ε1": 10, "ε2": 37}, "interband_ε2": {"0.5 eV": 41, "0.75 eV": 44, "1 eV": 31, "1.25 eV": 31, "1.5 eV": 41, "2 eV": 38, "3 eV": 28, "5 eV": 8.9}, "colour_CIELAB": {"L*": 82, "a*": -1, "b*": 1, "C*": 1}, "sunlight_absorbed_by_an_opaque_piece_percent": 40, "daylight_through_a_10_nm_film_percent": 12, "width_of_hyperbolic_range_eV": 0.0, "absorption_of_a_small_sphere_in_water_um2_per_um3": {"400 to 700 nm": 8.4, "700 to 1350 nm": 3.2}, "mean_interband_ε2_from_800_to_2500_nm": 37}, "ground_state": {"method": "r²SCAN", "program": "dft", "energy_above_hull_meV_per_atom": 101, "magnetic_order": "ferrimagnetic"}, "notes_on_the_results": {"notes": ["The free electrons' plasma energy is 4.13 eV (3.9 across c and 4.6 along c). The plasmon is given for light polarised along c, where the crystal conducts best. That polarisation's ε₁ first rises through zero at 0.73 eV, but with an ε₂ of 28 that is too damped to count as a plasmon. The lowest zero that is sharp, or has little loss, is the plasmon at 8.87 eV.", "Up to 8 eV, the mean ε₂ of the transitions between bands has local peaks of 46 at 0.6 eV and 42 at 1.5 eV. For light polarised along c, the ε₂ of the transitions between bands is already over 1 at 0.3 eV, the lowest energy that is looked at, so no onset is given. A clear window, in which it stays under 1 just above the plasmon, is looked for only where the plasmon lies under 5 eV.", "The absorption of a small sphere of it in water has no strong, clear peak between 0.5 and 5 eV, but rises to 57 μm² per μm³ by 5 eV. The sphere's plasmon needs ε₁ near −3.5 and a small ε₂.", "From 2.38 eV to 2.74 eV, ε₁ is negative for one polarisation and positive for another, and that is the widest of several such stretches. But to count as hyperbolic it has to be larger in size than ε₂ in both, and no such range is 0.05 eV wide. Within that stretch it comes nearest at 2.60 eV, where ε is −3.1 + 29i across c and 1.7 + 26i along c."]}, "run_times": {"this_property": ["r²SCAN single point with independent-particle optics (4 atoms, 3,888 k-points, 972-point k-mesh for the optics, 70 bands, k·p interpolation between the k-points, spin-polarised): 75 s on 4 vCPUs (AMD EPYC)."]}}